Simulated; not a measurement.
{"material": "amorphous SiO₂/largely crystalline HfO₂ with an oxide layer of 75% Sm and 25% Rb", "family": "dipole layers between amorphous silica and largely crystalline hafnia", "design": {"dopant": "Rb", "codopant": "Sm", "share": 75}, "added_cations_1e14_per_cm2": {"Rb": 1.81, "Sm": 5.44}, "method": "Learned potentials made this structure. NEP89 quenched the two films, and PET-MAD relaxed them, and then, with every mass set to 25 u, melted the middle of the stack at 5000 K, held it at 3200 K for 4.5 ps, cooled it to 1400 K in 9 ps and then to 100 K, and relaxed it. r²SCAN in our DFT code at 500 eV (PAW, Γ point, dipole correction) then relaxed it for up to 12 steps, towards 0.12 eV/Å. Atoms tagged 0 stayed where the potentials put them, and those tagged 2 moved as one body. The undoped stacks' and crystalline oxides' values were calculated beforehand in our DFT code, with the same PAW files. A threshold shift is the vacuum step of a blank, which is the same stack with a layer of HfO₂, less this stack's. The learned potential is poor for open 4f shells, so it melted Y in place of Sm, and only the DFT relaxation tells the two apart. There Sm is trivalent, with its 4f electrons held in the core, so their levels are left out of the gap.", "check_against_measurements": "This method missed its check: for six elements, differences between mean shifts were 0.32 V off, where 0.25 was allowed and predicting no change gives 0.44. That supports a large change's direction, and not its size. The other quantities are unchecked. No measured shift was compared for Rb. No measured shift was compared for Sm.", "limits": "There is no silicon channel, gate metal or fixed charge, and the layer was put at the interface by hand. The potentials have no explicit long-range electrostatics. PET-MAD's energies favour large dipoles more than r²SCAN's do, so it probably exaggerates differences between layers. The slab's free faces can set its gap. The melt's height is fixed by an assumed volume for each oxide, which the added thickness mostly repeats.", "note": "This is one small glass. Its step scatters from glass to glass by 0.6 to 1.2 V, depending on the layer, so only the mean of many is a prediction. A state's shares are as our DFT code divides it among the atoms, and another division would give other shares.", "caution": "Some of these results are doubtful; see the notes after them.", "zero_of_the_shifts": "The blank only adds HfO₂ to HfO₂, which should shift nothing, yet its vacuum step lies 0.26 ± 0.05 V from that of the stack with no layer, for an unknown cause. So the zero of these shifts is unsure by about that much, and those from the blank were mostly more negative than the measured ones.", "threshold_shift_of_all_cells_V": {"mean": -0.799, "standard_error": 0.088, "cells": 126, "mean_from_the_stack_with_no_layer": -0.53}, "r2SCAN": {"vacuum_step_hafnia_less_silica_eV": -2.135, "slab_gap_eV": 3.608, "highest_filled_state_shares": {"O": 0.95, "Si": 0.01, "Hf": 0.0, "Sm": 0.02, "Rb": 0.01}, "lowest_empty_state_shares": {"O": 0.4, "Si": 0.0, "Hf": 0.6, "Sm": 0.0, "Rb": 0.0}, "threshold_shift_V": 0.766, "largest_force_left_eV_per_angstrom": 0.085, "dopants": {"Rb": {"effective_coordination_number": 6.22, "oxygen_bond_angstrom": 2.944, "share_of_its_oxygens_on_Si": 0.69, "share_of_its_oxygens_on_Hf": 0.31}, "Sm": {"effective_coordination_number": 5.27, "oxygen_bond_angstrom": 2.321, "share_of_its_oxygens_on_Si": 0.43, "share_of_its_oxygens_on_Hf": 0.61}}, "Si_O_Si_bridges": 42, "oxygens_on_one_Si": 12, "O_O_bonds": 0}, "structure_from_the_learned_potentials": {"cell_angstrom": [10.5, 10.5, 29.0], "elements": "O O Si O O O O Si Si O O Si O O O Si O O Si Si Si O O Si O O O Si O O Si Si O O O O O Si Si O O O Si Si O O Si O O Si O O O O O O O O O Si O Si Si O O O O Si Si O O Si Hf O O O Hf Hf O O O Hf O Hf O Hf Hf O O Hf Hf O O O O Hf O O O O Hf Hf O Hf Hf O O O O O O O O O Hf Hf Hf Hf O O O O O Hf O O Hf O O O O Hf O O O Hf Hf O O O Hf O O O Sm O O Sm O Sm O O Sm O O Sm Rb Sm O O Rb O", "tags": "100010111010110001101101111100110011101101010001000101011110010100001000112212121111212222222122211212122112112211121222122111111112122211221221111111111111111111", "positions_angstrom": [[9.849, 2.395, 11.184], [0.514, 7.755, 7.834], [7.578, 5.099, 5.872], [5.448, 2.96, 7.226], [1.392, 1.668, 12.654], [6.96, 9.418, 5.655], [9.587, 8.178, 10.508], [2.398, 4.71, 13.398], [2.834, 0.418, 9.382], [1.35, 4.02, 5.288], [4.546, 1.429, 12.44], [0.034, 3.964, 6.272], [1.534, 1.126, 10.062], [5.788, 9.59, 12.037], [3.249, 5.728, 5.518], [6.077, 6.374, 8.126], [7.47, 6.648, 5.298], [9.936, 5.94, 9.615], [0.547, 1.299, 11.365], [3.808, 7.034, 6.282], [8.252, 2.35, 11.513], [7.663, 3.597, 12.302], [5.039, 7.69, 5.453], [8.999, 9.463, 11.219], [1.122, 6.95, 11.44], [7.919, 10.015, 10.161], [7.562, 2.017, 10.041], [4.877, 5.161, 10.443], [6.71, 7.757, 7.559], [0.316, 5.029, 7.464], [7.875, 0.713, 9.097], [4.382, 10.38, 11.958], [4.504, 6.445, 7.656], [2.979, 3.756, 7.359], [7.943, 1.132, 12.617], [3.804, 10.221, 10.464], [9.171, 6.143, 12.228], [4.164, 3.02, 8.183], [10.024, 6.728, 11.034], [10.263, 10.382, 11.591], [4.05, 3.232, 5.035], [1.949, 5.901, 9.219], [5.555, 2.891, 5.62], [7.937, 0.887, 14.24], [9.461, 0.794, 8.466], [3.743, 1.508, 8.592], [9.966, 0.881, 6.937], [6.263, 7.583, 13.656], [0.534, 10.145, 6.624], [2.902, 4.169, 5.768], [2.411, 9.718, 8.363], [6.113, 6.028, 9.721], [6.595, 4.036, 5.108], [5.354, 4.6, 11.846], [0.008, 2.388, 6.66], [8.26, 8.906, 12.556], [6.957, 10.01, 14.472], [3.807, 6.35, 10.753], [3.33, 9.853, 13.071], [0.559, 6.25, 8.475], [9.084, 4.483, 5.706], [6.768, 9.007, 13.163], [1.488, 8.949, 7.278], [4.44, 3.946, 9.477], [8.576, 0.774, 6.126], [6.12, 1.372, 5.445], [6.996, 5.216, 7.408], [7.029, 0.372, 6.381], [2.248, 5.95, 10.82], [2.605, 8.134, 6.392], [6.599, 0.377, 8.005], [6.583, 7.89, 5.935], [0.256, 0.337, 16.319], [9.537, 9.223, 16.621], [6.62, 5.575, 23.957], [1.701, 0.327, 22.151], [6.533, 3.788, 19.942], [2.812, 9.074, 22.432], [7.839, 3.993, 18.409], [9.478, 3.825, 21.952], [2.345, 4.061, 18.372], [3.555, 5.758, 18.516], [4.323, 1.5, 15.29], [1.342, 3.758, 20.024], [4.178, 2.077, 23.921], [2.873, 1.167, 13.888], [0.226, 0.323, 23.538], [4.231, 0.328, 21.957], [9.427, 2.076, 23.912], [2.815, 2.076, 22.441], [8.062, 5.574, 22.429], [9.425, 5.579, 23.908], [6.622, 9.07, 23.957], [0.015, 5.345, 19.808], [1.369, 2.075, 23.965], [5.477, 0.321, 23.542], [4.229, 3.824, 21.957], [1.971, 9.096, 20.319], [4.551, 7.652, 18.992], [6.948, 3.822, 22.15], [6.3, 7.203, 19.872], [5.475, 7.322, 23.535], [3.556, 5.562, 16.588], [5.476, 3.823, 23.542], [8.064, 2.074, 22.434], [2.438, 2.001, 20.378], [2.48, 5.664, 20.383], [1.698, 3.825, 22.151], [7.678, 5.669, 20.366], [1.803, 10.454, 17.987], [9.476, 7.323, 21.945], [6.948, 0.323, 22.147], [2.092, 7.285, 18.306], [7.162, 9.089, 20.18], [3.339, 9.019, 18.001], [0.223, 3.824, 23.54], [8.604, 9.106, 18.306], [2.812, 5.576, 22.435], [1.368, 5.577, 23.959], [9.48, 0.328, 21.95], [7.444, 7.25, 18.206], [4.226, 7.322, 21.951], [6.621, 2.071, 23.961], [6.127, 0.553, 19.804], [7.694, 1.996, 20.325], [9.833, 0.03, 18.989], [1.148, 0.485, 19.83], [7.282, 0.358, 18.058], [5.318, 5.302, 19.405], [4.728, 10.356, 18.539], [5.329, 2.329, 19.468], [0.223, 7.324, 23.532], [1.716, 0.116, 15.139], [1.695, 7.325, 22.14], [4.178, 9.072, 23.907], [8.062, 9.073, 22.427], [8.99, 5.763, 18.534], [9.828, 7.695, 19.104], [6.946, 7.324, 22.14], [1.37, 9.071, 23.957], [1.042, 7.224, 20.009], [9.427, 9.075, 23.902], [4.177, 5.577, 23.912], [0.095, 2.274, 16.847], [5.581, 0.239, 16.294], [6.179, 5.027, 14.457], [9.395, 0.767, 14.847], [7.075, 5.744, 12.565], [3.218, 3.386, 13.926], [4.732, 6.602, 15.039], [3.245, 6.074, 13.677], [2.125, 4.617, 11.759], [8.908, 2.058, 18.373], [7.01, 1.941, 15.04], [0.043, 2.332, 19.709], [1.357, 4.211, 16.396], [9.001, 4.01, 14.723], [5.468, 3.082, 13.701], [1.081, 4.769, 14.34], [10.084, 5.27, 17.021], [1.039, 8.032, 13.991], [4.283, 8.814, 16.292]]}, "structure_after_r2SCAN": {"cell_angstrom": [10.5, 10.5, 29.0], "elements": "O O Si O O O O Si Si O O Si O O O Si O O Si Si Si O O Si O O O Si O O Si Si O O O O O Si Si O O O Si Si O O Si O O Si O O O O O O O O O Si O Si Si O O O O Si Si O O Si Hf O O O Hf Hf O O O Hf O Hf O Hf Hf O O Hf Hf O O O O Hf O O O O Hf Hf O Hf Hf O O O O O O O O O Hf Hf Hf Hf O O O O O Hf O O Hf O O O O Hf O O O Hf Hf O O O Hf O O O Sm O O Sm O Sm O O Sm O O Sm Rb Sm O O Rb O", "tags": "100010111010110001101101111100110011101101010001000101011110010100001000112212121111212222222122211212122112112211121222122111111112122211221221111111111111111111", "positions_angstrom": [[9.949, 2.498, 11.136], [0.514, 7.755, 7.834], [7.578, 5.099, 5.872], [5.448, 2.96, 7.226], [1.474, 1.719, 12.643], [6.96, 9.418, 5.655], [9.688, 8.246, 10.482], [2.456, 4.842, 13.354], [2.856, 0.412, 9.374], [1.35, 4.02, 5.288], [4.539, 1.589, 12.332], [0.034, 3.964, 6.272], [1.582, 1.162, 10.047], [5.945, 9.865, 11.995], [3.249, 5.728, 5.518], [6.077, 6.374, 8.126], [7.47, 6.648, 5.298], [9.972, 5.968, 9.656], [0.62, 1.384, 11.347], [3.808, 7.034, 6.282], [8.355, 2.488, 11.469], [7.785, 3.786, 12.184], [5.039, 7.69, 5.453], [9.086, 9.535, 11.166], [1.239, 7.042, 11.373], [7.958, 10.036, 10.142], [7.624, 2.051, 10.041], [4.901, 5.16, 10.418], [6.71, 7.757, 7.559], [0.316, 5.029, 7.464], [7.885, 0.741, 9.088], [4.469, 10.515, 11.911], [4.504, 6.445, 7.656], [2.979, 3.756, 7.359], [8.056, 1.345, 12.66], [3.838, 10.228, 10.457], [9.332, 6.284, 12.285], [4.164, 3.02, 8.183], [10.136, 6.81, 11.036], [10.314, 10.48, 11.57], [4.05, 3.232, 5.035], [1.972, 5.906, 9.177], [5.555, 2.891, 5.62], [8.156, 1.062, 14.272], [9.461, 0.794, 8.466], [3.743, 1.508, 8.592], [9.966, 0.881, 6.937], [6.33, 7.841, 13.601], [0.534, 10.145, 6.624], [2.902, 4.169, 5.768], [2.411, 9.718, 8.363], [6.157, 6.028, 9.723], [6.595, 4.036, 5.108], [5.367, 4.626, 11.825], [0.008, 2.388, 6.66], [8.362, 9.02, 12.526], [7.122, 10.217, 14.453], [3.868, 6.389, 10.685], [3.509, 9.958, 13.088], [0.559, 6.25, 8.475], [9.084, 4.483, 5.706], [6.886, 9.246, 13.133], [1.488, 8.949, 7.278], [4.454, 3.952, 9.465], [8.576, 0.774, 6.126], [6.12, 1.372, 5.445], [6.996, 5.216, 7.408], [7.029, 0.372, 6.381], [2.314, 5.99, 10.759], [2.605, 8.134, 6.392], [6.599, 0.377, 8.005], [6.583, 7.89, 5.935], [0.506, 0.421, 16.285], [9.751, 9.385, 16.71], [6.909, 5.745, 24.007], [1.99, 0.497, 22.201], [6.797, 3.948, 20.004], [3.101, 9.244, 22.483], [8.05, 4.204, 18.455], [9.767, 3.996, 22.002], [2.612, 4.217, 18.438], [3.818, 5.898, 18.556], [4.511, 1.681, 15.212], [1.606, 3.922, 20.069], [4.467, 2.247, 23.971], [3.006, 1.307, 13.85], [0.515, 0.494, 23.588], [4.52, 0.498, 22.007], [9.716, 2.247, 23.962], [3.104, 2.247, 22.492], [8.351, 5.745, 22.479], [9.714, 5.75, 23.958], [6.911, 9.24, 24.007], [0.281, 5.52, 19.899], [1.658, 2.245, 24.015], [5.766, 0.492, 23.592], [4.518, 3.994, 22.008], [2.281, 9.264, 20.348], [4.823, 7.786, 19.017], [7.236, 3.993, 22.2], [6.554, 7.351, 19.923], [5.764, 7.492, 23.585], [3.814, 5.651, 16.632], [5.765, 3.993, 23.593], [8.353, 2.244, 22.485], [2.681, 2.17, 20.446], [2.764, 5.829, 20.438], [1.987, 3.995, 22.202], [7.953, 5.834, 20.429], [2.002, 10.61, 18.024], [9.765, 7.494, 21.996], [7.237, 0.494, 22.198], [2.348, 7.415, 18.356], [7.423, 9.243, 20.259], [3.557, 9.176, 18.128], [0.512, 3.995, 23.59], [8.852, 9.258, 18.403], [3.101, 5.747, 22.485], [1.657, 5.748, 24.009], [9.769, 0.499, 22.0], [7.709, 7.402, 18.274], [4.515, 7.492, 22.001], [6.91, 2.241, 24.011], [6.394, 0.717, 19.874], [7.959, 2.181, 20.389], [10.042, 0.164, 19.147], [1.378, 0.66, 19.86], [7.51, 0.485, 18.134], [5.564, 5.46, 19.503], [4.937, 10.502, 18.687], [5.629, 2.488, 19.445], [0.512, 7.494, 23.582], [1.961, 0.171, 15.128], [1.984, 7.495, 22.19], [4.467, 9.243, 23.957], [8.351, 9.244, 22.477], [9.271, 5.923, 18.602], [10.115, 7.842, 19.137], [7.235, 7.494, 22.19], [1.659, 9.242, 24.007], [1.315, 7.379, 20.062], [9.716, 9.246, 23.953], [4.466, 5.748, 23.963], [0.382, 2.347, 16.758], [5.767, 0.424, 16.361], [6.315, 5.263, 14.353], [9.625, 0.806, 14.808], [7.12, 6.0, 12.369], [3.25, 3.527, 13.964], [4.814, 6.838, 14.994], [3.304, 6.209, 13.602], [2.19, 4.678, 11.723], [9.122, 2.242, 18.254], [7.317, 2.126, 15.155], [0.331, 2.513, 19.62], [1.676, 4.263, 16.329], [9.087, 4.417, 14.698], [5.648, 3.21, 13.683], [1.138, 4.964, 14.278], [10.333, 5.304, 17.119], [1.138, 8.251, 13.827], [4.438, 8.995, 16.395]]}, "notes_on_the_results": {"known_limit": "Where our DFT code holds a lanthanide's 4f shell in the core, it uses pslibrary's PAW files with an added f projector. That projector was set by agreement with VASP, so a repeat in VASP isn't wholly independent. "}, "run_times": ["melt and quench of 2 cells with the learned potential PET-MAD, 64 runs (162 atoms): 2,104 to 6,999 s each on 4 vCPUs (AMD EPYC, Intel Xeon).", "r²SCAN relaxation in our DFT code, 127 runs (162 atoms): 196 to 1,359 s each on 16 vCPUs (AMD EPYC, Intel Xeon).", "HSE06 single point in our DFT code, 4 runs (162 atoms): 490 to 1,117 s each on 16 vCPUs (AMD EPYC, Intel Xeon)."]}